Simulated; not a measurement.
{"formula": "Mg5Se4S", "space_group": "Immm", "property": "Seebeck coefficient against doping and temperature", "of": {"carriers": "holes"}, "method": {"name": "Boltzmann equation at a constant relaxation time, on HSE06's bands with spin–orbit coupling, as our own script fitted them to its levels and r²SCAN's", "program": "The DFT code and BoltzTraP2 26.3.1", "known_error": "In our only tests with gaps over 1 eV in r²SCAN, on three oxides and TiCoSb, whose gaps reach 2.2 eV, it fell short of all 14 measured coefficients, typically by a third. Our checks add no k-points between the lines that a note describes, so a value can occasionally be off by several times what they show, above all where many bands cross near an edge, as in a supercell."}, "notes": ["Each mass is that of one parabolic band with as many holes and the same conductivity or Seebeck coefficient.", "While one sign of carrier conducts, the coefficient depends on how the relaxation time changes with energy, and not on its length. The second set of values has scattering in proportion to the density of states, which in doped crystals missed measurements by more, nearly always falling short, and sometimes had the wrong sign.", "Doping only moves the Fermi level in the static crystal's bands, which is crude at 10²¹ per cm³. Phonon drag and polarons are left out, and whether the crystal can be so doped or so heated isn't calculated.", "The remaining notes are on the crystal's structure and ground state.", "The gap in r²SCAN is typically 20 to 30% too narrow, by our tests."], "caution": "Some of these results are doubtful; see the notes after them.", "values": {"net_doping_per_cm3": [1e+18, 1e+19, 1e+20, 1e+21], "seebeck_coefficient_microvolt_per_K": {"300 K": [517, 320, 134, 49], "600 K": [607, 409, 220, 96], "900 K": [677, 479, 287, 139]}, "seebeck_coefficient_with_scattering_by_density_of_states_microvolt_per_K": {"300 K": [472, 278, 101, 13], "600 K": [553, 355, 163, 32], "900 K": [604, 406, 212, 60]}, "seebeck_coefficient_by_axis_microvolt_per_K": {"a": {"300 K": [512, 314, 124, 30], "600 K": [586, 388, 196, 72], "900 K": [647, 449, 257, 116]}, "b": {"300 K": [531, 334, 153, 59], "600 K": [635, 438, 248, 107], "900 K": [703, 505, 311, 144]}, "c": {"300 K": [null, null, 323, 83], "600 K": [780, 581, 375, 143], "900 K": [804, 605, 402, 190]}}, "conductivity_over_relaxation_time_1e18_per_ohm_m_s": {"300 K": [0.041, 0.4, 3.6, 23], "600 K": [0.033, 0.32, 3.1, 23], "900 K": [0.028, 0.28, 2.7, 22]}, "conductivity_over_relaxation_time_by_axis_1e18_per_ohm_m_s": {"a": {"300 K": [0.095, 0.94, 8.3, 34], "600 K": [0.069, 0.69, 6.3, 33], "900 K": [0.052, 0.52, 4.9, 32]}, "b": {"300 K": [0.026, 0.25, 2.4, 24], "600 K": [0.024, 0.24, 2.4, 24], "900 K": [0.024, 0.24, 2.3, 23]}, "c": {"300 K": [null, null, 0.17, 11], "600 K": [0.0043, 0.044, 0.52, 11], "900 K": [0.0074, 0.075, 0.8, 12]}}, "fermi_level_below_the_valence_band_top_eV": {"300 K": [-0.09, -0.03, 0.05, 0.24], "600 K": [-0.24, -0.12, 0.01, 0.22], "900 K": [-0.42, -0.24, -0.06, 0.19]}, "conductivity_mass_in_electron_masses": {"300 K": [0.69, 0.7, 0.77, 1.2], "600 K": [0.86, 0.87, 0.92, 1.2], "900 K": [1.0, 1.0, 1.1, 1.3]}, "seebeck_mass_in_electron_masses": {"300 K": [1.2, 1.2, 1.1, 1.6], "600 K": [1.2, 1.2, 1.2, 1.7], "900 K": [1.4, 1.4, 1.4, 1.8]}, "highest_power_factor_over_relaxation_time_1e10_W_per_m_K2_s": {"300 K": 6.8, "600 K": 21, "900 K": 42}, "doping_at_that_power_factor_per_cm3": {"300 K": 6e+19, "600 K": 1e+21, "900 K": 1e+21}, "seebeck_coefficient_at_that_power_factor_microvolt_per_K": {"300 K": 168, "600 K": 96, "900 K": 139}, "with_a_coefficient_of_at_least_100_microvolt_per_K": {"highest_power_factor_over_relaxation_time_1e10_W_per_m_K2_s": {"600 K": 20}, "doping_at_that_power_factor_per_cm3": {"600 K": 9e+20}, "seebeck_coefficient_at_that_power_factor_microvolt_per_K": {"600 K": 100}}, "gap_of_these_bands_eV": 2.64}, "structure": {"cell": {"a": 3.83, "b": 5.422, "c": 19.167}, "sites": [["Mg", "2a", 0, 0, 0], ["Mg", "4i", 0, 0, 0.2016], ["Mg", "4i", 0, 0, 0.4055], ["Se", "4j", 0.5, 0, 0.0991], ["Se", "4j", 0.5, 0, 0.302], ["S", "2d", 0.5, 0, 0.5]], "relaxed_in": "r²SCAN", "starting_structure": "a calculated one from the Alexandria database"}, "ground_state": {"method": "r²SCAN", "program": "dft", "energy_above_hull_meV_per_atom": 17, "magnetic_order": "none"}, "notes_on_the_results": {"notes": ["The bands are r²SCAN's, corrected by a fit to HSE06's own levels at 39 k-points. Near the edges the fit misses a point that is left out of it by about 2 meV, on average.", "The bands have a gap of 2.64 eV, against a gap of 2.45 eV in r²SCAN with spin–orbit coupling.", "Within 0.3 eV of their top, the valence bands have maxima at Γ (one valley) and at Γ (one valley, 0.11 eV lower).", "The sums count the calculated bands' states within 1.2 eV of the band edges, with BoltzTraP2's limit on the Fermi function's argument (fd._FD_XMAX) set to 60. For the second set, our script finds the mean squared velocity at each energy in bins of 0.005 meV, on up to eight randomly shifted k-meshes.", "BoltzTraP2 interpolated the bands from 464 k-points that symmetry leaves distinct, and misses further points near the edges by about 1 meV. The crystal's lattice planes lie up to 9.6 Å apart, so each k-point near a band edge was put on a line of 16 across the zone, at right angles to those planes. As a check, the sums were repeated with lines of half as many, and with a Fourier series that is smoother from one line to the next, each time with other random shifts. That changes the given tables of Seebeck coefficients and conductivities by 2% or less, with a coefficient's size taken as at least 86 μV/K and at most 500. The values along an axis are null wherever it conducts under 2% as well as the best, since the fit's errors of a few meV can exceed the bands' own dispersion along it.", "The values without an axis are for grains of all orientations side by side. It can conduct under 5% as well along c as it does at best, so the coefficient there is of little use.", "The highest power factor is sought among the dopings of 10¹⁷ to 10²¹ per cm³ that give the coefficient the carriers' own sign, and leave the Fermi level within 0.5 eV of the gap. At 600 and 900 K it is still rising at one of those limits. At 600 K its coefficient is under 100 μV/K in size, so the carriers' own conduction of heat would leave a poor thermoelectric."]}, "run_times": {"this_property": ["r²SCAN+SOC single point with band energies, 7 runs (10 atoms, 48 k-points): from 10 s (bands at 9 k-points) to 75 s (bands at 86 k-points) on 16 vCPUs, summing to 4.5 min.", "r²SCAN+SOC single point with band energies (10 atoms, 48 k-points, bands at 6 k-points): 19 s on 4 vCPUs (AMD EPYC).", "Gaussian-process model of a hybrid's correction to the bands, 3 runs: 1 to 2 s each on 4 vCPUs (AMD EPYC), summing to 4 s.", "HSE06+SOC single point with band energies, 2 runs (10 atoms, 25 k-points, light settings): 95 s (bands at 12 k-points) and 2.2 min (bands at 18 k-points) on 16 vCPUs (AMD EPYC).", "BoltzTraP2, band interpolation and Boltzmann transport, 3 runs (10 atoms, 9 bands): from 13 s to 18 s (both of those: 464 irreducible k-points) on 4 vCPUs (AMD EPYC), summing to 47 s.", "BoltzTraP2, band interpolation and search for valleys (10 atoms, 9 bands, 212 irreducible k-points): 4 s on 4 vCPUs (AMD EPYC).", "Together these used 2.3 vCPU-hours."]}}